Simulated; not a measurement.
{"series": "The ions of MoO2Iₙ, in the gas", "what_changes": "the number of I ligands, n", "about": "These values are gathered from the members' own records, and the series may have further members that aren't given here. A pair of members is compared in the methods that have both. The methods disagree on it if two put it in opposite orders, each by more than any stated margin, and it's otherwise too close to tell if one is within that margin. Signs are counted likewise. A percentage is null where the mean size is within the margin. Agreement between methods doesn't show that they're right.", "quantities": [{"quantity": "the vertical ionisation energy, in eV", "methods_and_checks": ["Single points in PySCF, in a triple-zeta basis with diffuse functions (quadruple zeta for CCSD(T)), on ωB97X-D3(BJ) structures, with a shared spin–orbit shift and, unless the value is vertical, zero-point energy. A member may never have been made. The check that follows covers only the members that are marked as within it. On 24 measured vertical ionisation energies of transition metals' compounds (d⁰ and d¹⁰ halides and oxides, metallocenes and two carbonyls), ωB97M-V is off by a mean of 0.22 eV (2.3%), which passes the limit of 5% that was set beforehand, as do its trends."], "members": [{"member": "MoO2", "note": "In the reference determinant of B2GP-PLYP-D3(BJ), MoO2⁺ at the neutral's structure is a mixture of spins (⟨S²⟩ is 1.34, against 0.75 for a pure doublet), which makes B2GP-PLYP-D3(BJ) less sure.", "ωB97M-V": 8.78, "PBE0-D3(BJ)": 8.85, "r²SCAN-D4": 8.77, "B2GP-PLYP-D3(BJ)": 9.39, "CCSD(T)": 8.55}, {"member": "MoO2I", "ωB97M-V": 9.36, "PBE0-D3(BJ)": 9.24, "r²SCAN-D4": 9.07, "B2GP-PLYP-D3(BJ)": 8.8, "CCSD(T)": 9.05}, {"member": "MoO2I2", "ωB97M-V": 9.96, "PBE0-D3(BJ)": 9.79, "r²SCAN-D4": 9.72, "B2GP-PLYP-D3(BJ)": 9.84, "CCSD(T)": 9.87}], "agreement": {"margin": 0.05, "all methods": {"on_each_member's_sign": {"agree": 3, "disagree": 0}, "on_each_pair's_order": {"agree": 2, "disagree": 1}}, "PBE0-D3(BJ) against ωB97M-V": {"on_each_member's_sign": {"agree": 3, "disagree": 0}, "on_each_pair's_order": {"agree": 3, "disagree": 0}, "mean_difference": -0.0733, "mean_absolute_difference_as_percent_of_the_mean_size": 1.3, "mean_absolute_difference_in_changes_between_members_as_percent_of_their_mean_size": 20.3}, "r²SCAN-D4 against ωB97M-V": {"on_each_member's_sign": {"agree": 3, "disagree": 0}, "on_each_pair's_order": {"agree": 3, "disagree": 0}, "mean_difference": -0.18, "mean_absolute_difference_as_percent_of_the_mean_size": 1.9, "mean_absolute_difference_in_changes_between_members_as_percent_of_their_mean_size": 23.7}, "B2GP-PLYP-D3(BJ) against ωB97M-V": {"on_each_member's_sign": {"agree": 3, "disagree": 0}, "on_each_pair's_order": {"agree": 2, "disagree": 1}, "mean_difference": -0.0233, "mean_absolute_difference_as_percent_of_the_mean_size": 4.6, "mean_absolute_difference_in_changes_between_members_as_percent_of_their_mean_size": 99.2}, "CCSD(T) against ωB97M-V": {"on_each_member's_sign": {"agree": 3, "disagree": 0}, "on_each_pair's_order": {"agree": 3, "disagree": 0}, "mean_difference": -0.21, "mean_absolute_difference_as_percent_of_the_mean_size": 2.2, "mean_absolute_difference_in_changes_between_members_as_percent_of_their_mean_size": 18.6}}}, {"quantity": "the adiabatic ionisation energy, in eV", "methods_and_checks": ["Single points in PySCF, in a triple-zeta basis with diffuse functions (quadruple zeta for CCSD(T)), on ωB97X-D3(BJ) structures, with a shared spin–orbit shift and, unless the value is vertical, zero-point energy. A member may never have been made. Each ion has the lowest form that any start reached. Other isomers weren't searched for, and may lie lower. The check that follows covers only the members that are marked as within it. On 23 measured adiabatic ionisation energies of transition metals' compounds (small oxides, carbonyls, Cp compounds and three monofluorides), ωB97M-V is off by a mean of 0.22 eV (2.9%), which passes the limit of 5% that was set beforehand, as do its trends."], "members": [{"member": "MoO2", "note": "It's within the check. In the reference determinant of B2GP-PLYP-D3(BJ), MoO2⁺ is a mixture of spins (⟨S²⟩ is 0.91, against 0.75 for a pure doublet), which makes B2GP-PLYP-D3(BJ) less sure.", "ωB97M-V": 8.63, "PBE0-D3(BJ)": 8.69, "r²SCAN-D4": 8.65, "B2GP-PLYP-D3(BJ)": 8.6, "CCSD(T)": 8.46}, {"member": "MoO2I", "ωB97M-V": 9.12, "PBE0-D3(BJ)": 8.98, "r²SCAN-D4": 8.85, "B2GP-PLYP-D3(BJ)": 8.66, "CCSD(T)": 8.91}, {"member": "MoO2I2", "ωB97M-V": 9.88, "PBE0-D3(BJ)": 9.81, "r²SCAN-D4": 9.82, "B2GP-PLYP-D3(BJ)": 9.82, "CCSD(T)": 9.9}], "agreement": {"margin": 0.05, "all methods": {"on_each_member's_sign": {"agree": 3, "disagree": 0}, "on_each_pair's_order": {"agree": 3, "disagree": 0}}, "PBE0-D3(BJ) against ωB97M-V": {"on_each_member's_sign": {"agree": 3, "disagree": 0}, "on_each_pair's_order": {"agree": 3, "disagree": 0}, "mean_difference": -0.05, "mean_absolute_difference_as_percent_of_the_mean_size": 1.0, "mean_absolute_difference_in_changes_between_members_as_percent_of_their_mean_size": 16.0}, "r²SCAN-D4 against ωB97M-V": {"on_each_member's_sign": {"agree": 3, "disagree": 0}, "on_each_pair's_order": {"agree": 3, "disagree": 0}, "mean_difference": -0.103, "mean_absolute_difference_as_percent_of_the_mean_size": 1.3, "mean_absolute_difference_in_changes_between_members_as_percent_of_their_mean_size": 23.2}, "B2GP-PLYP-D3(BJ) against ωB97M-V": {"on_each_member's_sign": {"agree": 3, "disagree": 0}, "on_each_pair's_order": {"agree": 3, "disagree": 0}, "mean_difference": -0.183, "mean_absolute_difference_as_percent_of_the_mean_size": 2.0, "mean_absolute_difference_in_changes_between_members_as_percent_of_their_mean_size": 34.4}, "CCSD(T) against ωB97M-V": {"on_each_member's_sign": {"agree": 3, "disagree": 0}, "on_each_pair's_order": {"agree": 3, "disagree": 0}, "mean_difference": -0.12, "mean_absolute_difference_as_percent_of_the_mean_size": 1.4, "mean_absolute_difference_in_changes_between_members_as_percent_of_their_mean_size": 18.4}}}, {"quantity": "the adiabatic electron affinity, in eV", "methods_and_checks": ["Single points in PySCF, in a triple-zeta basis with diffuse functions (quadruple zeta for CCSD(T)), on ωB97X-D3(BJ) structures, with a shared spin–orbit shift and, unless the value is vertical, zero-point energy. A member may never have been made. Each ion has the lowest form that any start reached. Other isomers weren't searched for, and may lie lower. The check that follows covers only the members that are marked as within it. On 36 measured adiabatic electron affinities of transition metals' compounds (mostly oxides and carbonyls, with only two halides), ωB97M-V is off by a mean of 0.20 eV (9.8%), which passes the limit of 12% that was set beforehand, as do its trends."], "members": [{"member": "MoO2", "note": "It's within the check.", "ωB97M-V": 2.09, "PBE0-D3(BJ)": 2.06, "r²SCAN-D4": 1.97, "B2GP-PLYP-D3(BJ)": 1.87, "CCSD(T)": 2.07}, {"member": "MoO2I", "ωB97M-V": 2.81, "PBE0-D3(BJ)": 2.68, "r²SCAN-D4": 2.53, "B2GP-PLYP-D3(BJ)": 2.45, "CCSD(T)": 2.6}, {"member": "MoO2I2", "ωB97M-V": 3.09, "PBE0-D3(BJ)": 2.85, "r²SCAN-D4": 2.66, "B2GP-PLYP-D3(BJ)": 2.57, "CCSD(T)": 2.82}], "agreement": {"margin": 0.05, "all methods": {"on_each_member's_sign": {"agree": 3, "disagree": 0}, "on_each_pair's_order": {"agree": 3, "disagree": 0}}, "PBE0-D3(BJ) against ωB97M-V": {"on_each_member's_sign": {"agree": 3, "disagree": 0}, "on_each_pair's_order": {"agree": 3, "disagree": 0}, "mean_difference": -0.133, "mean_absolute_difference_as_percent_of_the_mean_size": 5.0, "mean_absolute_difference_in_changes_between_members_as_percent_of_their_mean_size": 21.0}, "r²SCAN-D4 against ωB97M-V": {"on_each_member's_sign": {"agree": 3, "disagree": 0}, "on_each_pair's_order": {"agree": 3, "disagree": 0}, "mean_difference": -0.277, "mean_absolute_difference_as_percent_of_the_mean_size": 10.4, "mean_absolute_difference_in_changes_between_members_as_percent_of_their_mean_size": 31.0}, "B2GP-PLYP-D3(BJ) against ωB97M-V": {"on_each_member's_sign": {"agree": 3, "disagree": 0}, "on_each_pair's_order": {"agree": 3, "disagree": 0}, "mean_difference": -0.367, "mean_absolute_difference_as_percent_of_the_mean_size": 13.8, "mean_absolute_difference_in_changes_between_members_as_percent_of_their_mean_size": 30.0}, "CCSD(T) against ωB97M-V": {"on_each_member's_sign": {"agree": 3, "disagree": 0}, "on_each_pair's_order": {"agree": 3, "disagree": 0}, "mean_difference": -0.167, "mean_absolute_difference_as_percent_of_the_mean_size": 6.3, "mean_absolute_difference_in_changes_between_members_as_percent_of_their_mean_size": 25.0}}}, {"quantity": "the peak of the total cross section for ionisation by electrons, in Å²", "methods_and_checks": ["The binary-encounter-Bethe (BEB) model, on PySCF's Hartree–Fock orbitals with its threshold moved to DFT's ionisation energy, or on G₀W₀'s levels from ωB97X-D3(BJ). Both have core potentials beyond Ne. On 1 measured peak cross section of a transition metal's compound, BEB on Hartree–Fock's levels is off by 0.30 Å² (2.0%), but that is too few to judge."], "members": [{"member": "MoO2", "BEB on Hartree–Fock's levels": 7.2, "BEB on G₀W₀'s levels": 8.56}, {"member": "MoO2I", "BEB on Hartree–Fock's levels": 11.1, "BEB on G₀W₀'s levels": 12.5}, {"member": "MoO2I2", "BEB on Hartree–Fock's levels": 15.1, "BEB on G₀W₀'s levels": 17.3}], "agreement": {"BEB on G₀W₀'s levels against BEB on Hartree–Fock's levels": {"on_each_member's_sign": {"agree": 3, "disagree": 0}, "on_each_pair's_order": {"agree": 3, "disagree": 0}, "mean_difference": 1.65, "mean_absolute_difference_as_percent_of_the_mean_size": 14.9, "mean_absolute_difference_in_changes_between_members_as_percent_of_their_mean_size": 10.6}}}, {"quantity": "the mean static electronic polarisability, in Å³", "methods_and_checks": ["ωB97M-V without its VV10 term, in PySCF, with all electrons in x2c-TZVPPall and diffuse functions. The polarisability is the electronic part alone, from the dipole in small static fields. The check that follows covers only the members that are marked as within it. On 16 measured polarisabilities (of hydrides, halides, three metallocenes and OsO4), ωB97M-V is off by a mean of 0.31 Å³ (3.6%), which passes the limit of 6% that was set beforehand, as do its trends."], "members": [{"member": "MoO2", "ωB97M-V": 7.73}, {"member": "MoO2I", "ωB97M-V": 11.8}, {"member": "MoO2I2", "ωB97M-V": 17.2}]}]}